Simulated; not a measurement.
{"material": "amorphous SiO₂/largely crystalline HfO₂ with an oxide layer of Tb, at 10.9×10¹⁴ cations/cm²", "family": "thinner and thicker dipole layers between amorphous silica and largely crystalline hafnia", "design": {"dopant": "Tb", "codopant": null, "share": 50, "cations": 12}, "added_cations_1e14_per_cm2": {"Tb": 10.88}, "method": "Learned potentials made this structure. NEP89 quenched the two films, and PET-MAD relaxed them, and then, with every mass set to 25 u, melted the middle of the stack at 5000 K, held it at 3200 K for 4.5 ps, cooled it to 1400 K in 9 ps and then to 100 K, and relaxed it. r²SCAN in our DFT code at 500 eV (PAW, Γ point, dipole correction) then relaxed it for up to 12 steps, towards 0.12 eV/Å. Atoms tagged 0 stayed where the potentials put them, and those tagged 2 moved as one body. The undoped stacks' and crystalline oxides' values were calculated beforehand in our DFT code, with the same PAW files. A threshold shift is the vacuum step of a blank, which is the same stack with a layer of HfO₂, less this stack's. The learned potential is poor for open 4f shells, so it melted Y in place of Tb, and only the DFT relaxation tells the two apart. There Tb is trivalent, with its 4f electrons held in the core, so their levels are left out of the gap. The blank's layer has as many cations as this one. What HSE06 adds to the blank is taken from a blank with eight. No cell was tested for whether bonds still join the silica to the hafnia.", "check_against_measurements": "At this dose the method failed its check. With La, Al and Y, mean shifts from the blank were 0.37 V off, where predicting no shift gives 0.29, though the three came out in the measured order. From the stack with no layer, which wasn't the check's zero, they were 0.20 V off. The measured values were interpolated or scaled from other doses, and the other elements and quantities are unchecked at this one. No measured shift was compared for Tb.", "limits": "There is no silicon channel, gate metal or fixed charge, and the layer was put at the interface by hand. The potentials have no explicit long-range electrostatics. PET-MAD's energies favour large dipoles more than r²SCAN's do, so it probably exaggerates differences between layers. The slab's free faces can set its gap. The melt's height is fixed by an assumed volume for each oxide, which the added thickness mostly repeats.", "note": "This is one small glass. Its step scatters from glass to glass by 0.6 to 1.2 V, depending on the layer, so only the mean of many is a prediction. A state's shares are as our DFT code divides it among the atoms, and another division would give other shares.", "caution": "Some of these results are doubtful; see the notes after them.", "zero_of_the_shifts": "The blank only adds HfO₂ to HfO₂, which should shift nothing, yet its vacuum step lies 0.41 ± 0.05 V from that of the stack with no layer, for an unknown cause. So the zero of these shifts is unsure by about that much, and those from the blank were mostly more negative than the measured ones.", "threshold_shift_of_all_cells_V": {"mean": -0.633, "standard_error": 0.089, "cells": 128, "mean_from_the_stack_with_no_layer": -0.223}, "r2SCAN": {"vacuum_step_hafnia_less_silica_eV": 0.839, "slab_gap_eV": 2.725, "highest_filled_state_shares": {"O": 0.95, "Si": 0.0, "Hf": 0.04, "Tb": 0.01}, "lowest_empty_state_shares": {"O": 0.63, "Si": 0.37, "Hf": 0.0, "Tb": 0.01}, "threshold_shift_V": -2.388, "largest_force_left_eV_per_angstrom": 0.045, "dopants": {"Tb": {"effective_coordination_number": 5.12, "oxygen_bond_angstrom": 2.268, "share_of_its_oxygens_on_Si": 0.36, "share_of_its_oxygens_on_Hf": 0.58}}, "Si_O_Si_bridges": 43, "oxygens_on_one_Si": 10, "O_O_bonds": 0}, "structure_from_the_learned_potentials": {"cell_angstrom": [10.5, 10.5, 31.0], "elements": "O Si O Si O O O Si O O Si Si O O Si Si O Si O Si O O O O O O Si O O Si Si O Si O O O O O O O O O Si O Si Si Si Si O O O O O O O O Si Si O O O O Si Si O O Si O O O O Si O O Hf O Hf O O O O O O O Hf Hf O Hf O O O O O O O O O O O Hf O Hf O O O Hf Hf O Hf O Hf O O O O Hf O O O O O Hf Hf Hf O Hf O Hf O O O O O Hf Hf O Hf Hf Hf O Hf O Hf O O Tb Tb Tb O Tb Tb Tb Tb Tb O O O O O Tb Tb O O O O O O O Tb O O Tb O O", "tags": "100110101110011100010110001110011100100000011001011110001000101100111110121121111111111222122111222222212111222122212121222111112221211222211122111111111111111111111111111111", "positions_angstrom": [[4.947, 0.45, 11.972], [8.084, 5.656, 6.78], [2.458, 1.23, 7.976], [9.007, 0.161, 11.896], [4.145, 6.264, 10.134], [4.621, 7.228, 5.685], [2.273, 2.831, 10.04], [8.967, 0.831, 7.364], [3.92, 6.647, 12.766], [6.23, 8.833, 11.16], [2.278, 3.313, 11.538], [7.81, 8.662, 6.982], [7.625, 8.585, 8.615], [8.384, 6.144, 11.044], [3.142, 6.388, 11.426], [6.856, 9.365, 9.785], [8.011, 5.58, 8.409], [2.859, 3.557, 5.947], [8.404, 7.239, 6.453], [8.471, 5.726, 12.658], [5.014, 1.647, 7.423], [9.534, 9.81, 13.193], [7.405, 0.256, 12.529], [6.356, 9.006, 6.35], [0.539, 3.223, 8.145], [4.599, 8.04, 8.149], [5.17, 2.0, 11.589], [9.649, 4.104, 10.229], [7.262, 3.844, 15.451], [5.016, 5.669, 6.099], [3.93, 6.607, 8.575], [8.494, 9.844, 10.433], [1.254, 7.371, 9.416], [2.547, 4.873, 11.721], [9.648, 1.973, 6.416], [4.716, 5.544, 7.677], [0.12, 0.066, 11.186], [10.43, 6.488, 9.133], [6.643, 5.344, 6.015], [5.637, 10.237, 8.938], [2.336, 6.854, 8.333], [2.965, 3.714, 7.559], [6.07, 1.26, 8.57], [6.024, 2.912, 12.615], [6.855, 5.378, 15.125], [10.417, 3.417, 6.626], [4.815, 8.59, 6.619], [10.338, 10.433, 14.441], [9.85, 0.458, 8.659], [0.09, 4.089, 16.098], [5.69, 9.169, 13.878], [0.812, 3.013, 12.17], [1.85, 7.239, 10.921], [3.967, 4.629, 5.352], [7.546, 1.38, 7.923], [0.984, 8.976, 9.224], [6.029, 9.832, 12.5], [3.644, 0.997, 6.834], [3.87, 9.921, 6.404], [9.304, 4.615, 6.395], [4.298, 2.923, 17.228], [1.226, 3.705, 5.644], [9.111, 5.589, 9.675], [9.758, 3.257, 11.629], [8.76, 9.914, 6.577], [3.258, 1.998, 5.588], [10.308, 9.961, 9.778], [7.821, 6.412, 15.885], [5.737, 2.085, 10.005], [8.943, 4.117, 12.74], [10.186, 9.457, 15.745], [2.073, 2.758, 8.511], [1.819, 5.439, 21.525], [3.398, 9.281, 23.826], [7.707, 7.077, 17.903], [8.748, 0.125, 21.75], [1.646, 8.166, 24.111], [3.17, 10.415, 19.559], [5.235, 2.645, 21.983], [5.367, 0.47, 18.055], [0.107, 2.639, 19.784], [8.696, 7.904, 21.993], [4.978, 0.117, 21.437], [3.109, 7.659, 19.795], [3.446, 1.356, 21.448], [3.446, 6.674, 21.516], [1.499, 1.315, 17.1], [10.397, 0.253, 25.214], [8.646, 4.351, 25.64], [5.144, 4.35, 25.648], [7.227, 7.492, 19.826], [8.648, 1.545, 25.589], [1.649, 9.605, 25.638], [1.833, 8.036, 22.006], [3.618, 10.195, 16.426], [7.502, 4.864, 18.55], [10.396, 9.281, 23.825], [8.645, 9.603, 25.64], [5.146, 6.794, 25.591], [3.398, 5.501, 25.216], [10.394, 1.504, 23.63], [3.398, 0.25, 25.217], [1.643, 6.795, 25.583], [8.547, 2.656, 21.956], [1.642, 1.546, 25.587], [10.31, 1.43, 21.449], [10.221, 6.286, 21.519], [1.617, 2.778, 21.978], [6.897, 0.251, 25.216], [3.399, 4.031, 23.825], [8.645, 2.915, 24.114], [5.988, 8.066, 17.501], [6.892, 4.032, 23.827], [3.398, 1.504, 23.634], [5.147, 9.602, 25.644], [1.667, 3.852, 20.195], [6.891, 6.755, 23.635], [2.312, 5.068, 18.534], [6.894, 9.282, 23.824], [0.039, 7.724, 20.122], [10.396, 6.753, 23.63], [8.645, 8.166, 24.114], [6.895, 5.5, 25.218], [1.65, 9.239, 20.291], [5.287, 5.54, 21.143], [8.754, 9.119, 20.294], [5.241, 5.485, 15.362], [1.07, 6.748, 18.439], [1.649, 4.353, 25.64], [3.398, 6.754, 23.633], [5.15, 1.545, 25.593], [9.784, 6.384, 17.602], [8.648, 6.792, 25.584], [3.426, 1.224, 17.926], [6.785, 6.84, 21.608], [10.398, 4.029, 23.825], [5.146, 8.164, 24.115], [1.648, 2.915, 24.113], [10.397, 5.501, 25.213], [6.839, 2.12, 19.8], [6.834, 1.013, 21.486], [5.106, 7.974, 21.963], [5.146, 2.914, 24.117], [6.895, 1.506, 23.633], [1.746, 6.777, 16.372], [10.227, 6.104, 15.478], [6.582, 2.282, 17.514], [7.667, 2.166, 14.098], [0.058, 5.212, 19.769], [3.466, 4.861, 16.642], [1.234, 2.431, 15.215], [1.918, 9.063, 16.04], [9.497, 3.944, 18.134], [4.477, 4.624, 13.426], [8.691, 8.878, 18.203], [3.141, 2.486, 19.742], [10.371, 10.392, 19.858], [8.37, 5.445, 21.519], [8.997, 1.84, 11.744], [5.132, 9.22, 19.477], [6.88, 3.954, 20.774], [9.737, 1.449, 14.681], [9.568, 6.529, 13.452], [1.303, 8.813, 18.138], [1.439, 0.166, 14.368], [7.012, 5.643, 13.454], [1.648, 0.279, 21.636], [2.882, 3.938, 14.754], [5.695, 9.722, 16.024], [7.005, 9.984, 20.139], [3.661, 2.646, 12.059], [9.966, 0.208, 17.675], [8.753, 1.967, 17.612], [6.728, 1.062, 15.628]]}, "structure_after_r2SCAN": {"cell_angstrom": [10.5, 10.5, 31.0], "elements": "O Si O Si O O O Si O O Si Si O O Si Si O Si O Si O O O O O O Si O O Si Si O Si O O O O O O O O O Si O Si Si Si Si O O O O O O O O Si Si O O O O Si Si O O Si O O O O Si O O Hf O Hf O O O O O O O Hf Hf O Hf O O O O O O O O O O O Hf O Hf O O O Hf Hf O Hf O Hf O O O O Hf O O O O O Hf Hf Hf O Hf O Hf O O O O O Hf Hf O Hf Hf Hf O Hf O Hf O O Tb Tb Tb O Tb Tb Tb Tb Tb O O O O O Tb Tb O O O O O O O Tb O O Tb O O", "tags": "100110101110011100010110001110011100100000011001011110001000101100111110121121111111111222122111222222212111222122212121222111112221211222211122111111111111111111111111111111", "positions_angstrom": [[5.043, 0.563, 11.976], [8.084, 5.656, 6.78], [2.458, 1.23, 7.976], [9.097, 0.294, 11.89], [4.18, 6.29, 10.121], [4.621, 7.228, 5.685], [2.32, 2.896, 10.027], [8.967, 0.831, 7.364], [4.002, 6.807, 12.704], [6.286, 8.909, 11.184], [2.394, 3.399, 11.525], [7.81, 8.662, 6.982], [7.625, 8.585, 8.615], [8.429, 6.238, 10.996], [3.184, 6.468, 11.415], [6.902, 9.394, 9.799], [8.011, 5.58, 8.409], [2.859, 3.557, 5.947], [8.404, 7.239, 6.453], [8.653, 5.91, 12.611], [5.014, 1.647, 7.423], [9.666, 10.09, 13.24], [7.498, 0.372, 12.45], [6.356, 9.006, 6.35], [0.539, 3.223, 8.145], [4.599, 8.04, 8.149], [5.276, 2.105, 11.574], [9.698, 4.159, 10.19], [7.454, 4.171, 15.4], [5.016, 5.669, 6.099], [3.93, 6.607, 8.575], [8.577, 9.837, 10.444], [1.252, 7.376, 9.414], [2.623, 4.959, 11.699], [9.648, 1.973, 6.416], [4.716, 5.544, 7.677], [0.179, 0.162, 11.14], [10.43, 6.488, 9.133], [6.643, 5.344, 6.015], [5.637, 10.237, 8.938], [2.336, 6.854, 8.333], [2.965, 3.714, 7.559], [6.07, 1.26, 8.57], [6.17, 3.058, 12.52], [7.099, 5.723, 15.103], [10.417, 3.417, 6.626], [4.815, 8.59, 6.619], [10.582, 10.79, 14.374], [9.85, 0.458, 8.659], [0.4, 4.571, 15.986], [5.819, 9.334, 13.902], [0.919, 3.123, 12.153], [1.869, 7.275, 10.906], [3.967, 4.629, 5.352], [7.546, 1.38, 7.923], [0.984, 8.976, 9.224], [6.128, 9.953, 12.504], [3.644, 0.997, 6.834], [3.87, 9.921, 6.404], [9.304, 4.615, 6.395], [4.621, 3.379, 17.135], [1.226, 3.705, 5.644], [9.12, 5.618, 9.661], [9.873, 3.372, 11.612], [8.76, 9.914, 6.577], [3.258, 1.998, 5.588], [10.31, 9.969, 9.786], [8.094, 6.765, 15.808], [5.789, 2.13, 9.966], [9.11, 4.294, 12.707], [10.516, 9.812, 15.674], [2.073, 2.758, 8.511], [2.181, 6.02, 21.432], [3.775, 9.907, 23.724], [8.038, 7.537, 17.853], [9.12, 0.696, 21.655], [2.023, 8.793, 24.009], [3.514, 10.937, 19.475], [5.605, 3.245, 21.874], [5.67, 0.911, 17.986], [0.464, 3.193, 19.689], [9.057, 8.486, 21.897], [5.327, 0.712, 21.354], [3.425, 8.187, 19.698], [3.798, 1.946, 21.366], [3.799, 7.242, 21.434], [1.82, 1.787, 16.994], [10.774, 0.88, 25.112], [9.022, 4.977, 25.538], [5.521, 4.977, 25.546], [7.617, 8.044, 19.75], [9.025, 2.171, 25.487], [2.025, 10.231, 25.536], [2.205, 8.64, 21.908], [3.925, 10.723, 16.297], [7.862, 5.437, 18.497], [10.772, 9.907, 23.723], [9.022, 10.229, 25.538], [5.523, 7.42, 25.489], [3.774, 6.127, 25.114], [10.77, 2.13, 23.528], [3.775, 0.876, 25.115], [2.02, 7.421, 25.481], [8.91, 3.241, 21.841], [2.019, 2.173, 25.485], [10.665, 1.996, 21.359], [10.572, 6.861, 21.449], [1.995, 3.368, 21.885], [7.273, 0.878, 25.114], [3.776, 4.657, 23.723], [9.021, 3.542, 24.012], [6.292, 8.465, 17.48], [7.269, 4.658, 23.725], [3.775, 2.13, 23.532], [5.524, 10.228, 25.542], [2.009, 4.413, 20.117], [7.268, 7.381, 23.532], [2.629, 5.6, 18.456], [7.271, 9.909, 23.722], [0.392, 8.278, 20.029], [10.773, 7.379, 23.528], [9.022, 8.793, 24.012], [7.272, 6.126, 25.116], [1.987, 9.801, 20.204], [5.622, 6.134, 21.055], [9.097, 9.679, 20.199], [5.487, 5.872, 15.296], [1.402, 7.283, 18.368], [2.026, 4.979, 25.538], [3.774, 7.38, 23.531], [5.526, 2.171, 25.491], [10.117, 6.896, 17.501], [9.024, 7.418, 25.482], [3.75, 1.696, 17.841], [7.144, 7.403, 21.525], [10.774, 4.655, 23.723], [5.523, 8.79, 24.013], [2.025, 3.541, 24.011], [10.774, 6.127, 25.111], [7.192, 2.668, 19.7], [7.198, 1.58, 21.407], [5.478, 8.573, 21.826], [5.522, 3.54, 24.015], [7.272, 2.132, 23.531], [2.074, 7.229, 16.269], [10.541, 6.595, 15.381], [6.901, 2.707, 17.457], [7.883, 2.466, 14.047], [0.399, 5.768, 19.698], [3.707, 5.293, 16.56], [1.477, 2.834, 15.124], [2.263, 9.501, 15.921], [9.838, 4.454, 18.066], [4.77, 4.856, 13.392], [9.012, 9.393, 18.101], [3.463, 3.023, 19.634], [10.721, 10.944, 19.749], [8.736, 6.022, 21.457], [9.09, 1.972, 11.715], [5.466, 9.711, 19.493], [7.231, 4.519, 20.713], [9.961, 1.788, 14.634], [9.788, 6.748, 13.294], [1.647, 9.334, 18.016], [1.665, 0.564, 14.203], [7.213, 5.885, 13.41], [1.998, 0.865, 21.529], [3.156, 4.263, 14.67], [5.968, 10.083, 16.018], [7.357, 10.549, 20.071], [3.784, 2.757, 12.013], [10.293, 0.678, 17.565], [9.096, 2.475, 17.505], [7.05, 1.381, 15.597]]}, "notes_on_the_results": {"known_limit": "Where our DFT code holds a lanthanide's 4f shell in the core, it uses pslibrary's PAW files with an added f projector. That projector was set by agreement with VASP, so a repeat in VASP isn't wholly independent. "}, "run_times": ["melt and quench of 2 cells with the learned potential PET-MAD, 64 runs (174 atoms): 2,714 to 5,619 s each on 4 vCPUs (AMD EPYC, Intel Xeon).", "r²SCAN relaxation in our DFT code, 128 runs (174 atoms): 144 to 793 s each on 16 vCPUs (AMD EPYC, Intel Xeon).", "HSE06 single point in our DFT code, 4 runs (174 atoms): 538 to 1,112 s each on 16 vCPUs (AMD EPYC, Intel Xeon)."]}